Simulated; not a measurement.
{"formula": "MoO3", "space_group": "Pna2_1", "property": "point defect", "of": {"defect": "interstitial Mo"}, "method": {"name": "HSE06 supercell at one k-point, with the atoms held where r²SCAN left them after a search in PBEsol, and corrected for its size", "program": "VASP 6.6.1, with our DFT code for the band gap and the permittivities, and pydefect 0.10.1 for the correction"}, "notes": ["Charges from +6 to +2 were calculated, in a supercell of 64 atoms whose images lie 10.6 Å apart. There, at one mean-value k-point, away from Γ, VASP relaxed 16 defect structures with PBEsol, and then, with r²SCAN, the best at each charge that the defect held. A relaxation stops, often at its first step in the second functional, once it is predicted to gain under 4 meV more in the first or 8 meV in the second, and that gain is counted. One that runs out of steps may have up to 50 meV left. The size correction (after Kumagai and Oba) uses a static permittivity of 10 to 125 by axis.", "Each charge's spin was chosen at a k-point that splits degenerate levels, and in PBEsol unless another came close there, so a higher one may be the true one. Only its likeliest places were calculated, so a lower one may have been missed. Only the nearest neighbours are listed, so longer bonds may be left out.", "In such a compound of Mo, HSE06's gap may be too wide as well as too narrow, and the levels' depths err with it.", "The remaining notes are on the crystal's structure and ground state.", "The gap in r²SCAN is typically 20 to 30% too narrow, by our tests."], "caution": "Some of these results are doubtful; see the notes after them.", "values": {"host_band_gap_eV": 3.08, "stable_charges": null, "transition_levels": [{"charges": "+6/+5", "above_valence_band_eV": 2.33, "below_conduction_band_eV": 0.75}, {"charges": "+5/+4", "above_valence_band_eV": null, "below_conduction_band_eV": null}, {"charges": "+4/+3", "above_valence_band_eV": null, "below_conduction_band_eV": null}, {"charges": "+3/+2", "above_valence_band_eV": null, "below_conduction_band_eV": null}, {"charges": "+2/+1", "above_valence_band_eV": null, "below_conduction_band_eV": null}, {"charges": "+1/0", "above_valence_band_eV": null, "below_conduction_band_eV": null}]}, "structure": {"cell": {"a": 5.587, "b": 5.423, "c": 7.163}, "sites": [["Mo", "4a", 0.0834, 0.006, 0], ["O", "4a", 0.0083, 0.9309, 0.2479], ["O", "4a", 0.1987, 0.2867, 0.4594], ["O", "4a", 0.2488, 0.271, 0.0362]], "relaxed_in": "r²SCAN", "starting_structure": "a calculated one from the Materials Project"}, "ground_state": {"method": "r²SCAN", "program": "our DFT code", "energy_above_hull_meV_per_atom": 0, "magnetic_order": "none"}, "notes_on_the_results": {"notes": ["VASP then ran HSE06 on three of the defect's structures and on the perfect cell, with the atoms held. Those are the states that were stable in r²SCAN or might become so, with any other spin that lay lowest in PBEsol but that neither of the two could hold, and the hybrid hasn't tested any other charge. The valence-band top is the perfect cell's highest level, moved by r²SCAN's step from its k-point to the true top, and the gap of 3.1 eV is HSE06's by our DFT code.", "As the Fermi level rises through the gap, the defect's charge seems to go from +6 to +5, then +4, then +3, then +2, then +1, then 0. (+6/+5) lies 2.33 eV above the valence-band top and 0.75 eV below the conduction-band bottom. (+5/+4) isn't settled: at a charge of +4, a further electron may well be held like the one before it, but this method can't show by how much. (+4/+3) isn't settled: at a charge of +4, a further electron may well be held like the one before it, but this method can't show by how much. (+3/+2) isn't settled: at a charge of +3, a further electron may well be held like the one before it, but this method can't show by how much. (+2/+1) isn't settled: at a charge of +2, a further electron may well be held like the one before it, but this method can't show by how much. (+1/0) isn't settled: at a charge of +1, a further electron may well be held like the one before it, but this method can't show by how much. It isn't known whether the defect can turn negative.", "Counting from the valence-band top, the study from r²SCAN's energies, in the same gap, has (+6/+5) at 2.01 eV; (+5/+4) not settled; (+4/+3) not settled; (+3/+2) not settled; (+2/+1) not settled; (+1/0) not settled. That study's energy at a charge of +5 isn't plain r²SCAN's, whose self-interaction tends to spread a carrier. The trapped electron's energy is taken from its orbital, as calculated in the same structure without that carrier. Not all of that study's levels are settled.", "At a charge of +5, with one unpaired electron and 62% of the atoms' spin on one Mo, it has 5 O at 1.76 to 2.10 Å, and one O atom has moved 1.0 Å towards it. At a charge of +6, it has 5 O at 1.74 to 2.09 Å, and one O atom has moved 1.0 Å towards it.", "At a charge of +6, HSE06 leaves a force of 1.3 eV/Å, net of any in the perfect cell, on an atom, so that state might gain up to some tenths of an eV by relaxing. With self-interaction taken out, the study in r²SCAN traps an electron 1.07 eV from the conduction-band bottom, at a charge of +5. Methods can differ by half an eV or more on such a carrier, even on one structure.", "At a charge of +4 at least one starting structure didn't settle, or rearranged the whole cell, and is left out. Where Mo has a partly filled d or f shell, its levels are less sure, since its structures and spins come from semilocal functionals, and a hybrid too can misplace such a shell. At a charge of +6 the correction for the cell's size is 2.6 eV. It takes the charge as a point, and hasn't been tested here at so high a charge, so what rests on that state is less sure than usual.", "The remaining notes are on the crystal's structure and ground state.", "The crystal's relaxation began in space group Pc with 16 atoms in the primitive cell, and ended within 0.03 Å of the higher symmetry of space group Pna2_1."], "on_the_method": {"known_error": "This sort of defect wasn't checked systematically, but donors' levels deeper than 0.1 eV were 0.3 eV from measured ones on average, and anion vacancies' 0.5 eV."}}, "run_times": {"this_property": ["Our DFT code, r²SCAN single point (16 atoms, 48 k-points): 7 s on 4 vCPUs (AMD EPYC).", "Our DFT code, HSE06 single point with band energies (16 atoms, 54 k-points, bands at 3 k-points): 83 s on 16 vCPUs (AMD EPYC).", "Our DFT code, r²SCAN single point with band energies (16 atoms, 96 k-points, bands at 4 k-points): 16 s on 4 vCPUs (AMD EPYC).", "Our DFT code, r²SCAN DFPT Γ-point phonons, permittivity and Born charges with their ground state (16 atoms, 72 k-points, further k-points of its own for the field's response): 53 s on 16 vCPUs (AMD EPYC).", "Our DFT code, r²SCAN DFPT Γ-point phonons with their ground state (16 atoms, 280 k-points): 2.0 min on 16 vCPUs (AMD EPYC).", "pydefect, finite-size charge corrections, 32 runs: 2 to 8 s each on 4 vCPUs (AMD EPYC), summing to 1.8 min.", "Its runs, timed or not, include those on the perfect crystal, and the semilocal search for the defect's structures."]}}